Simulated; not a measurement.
{"film": "hydrogenated amorphous silicon nitride (SiN:H) with 20% H", "gas": "H₂S", "bond": "Si–H", "reaction": "Si–H + H₂S → Si–SH + H₂", "method": "Plane-wave PAW DFT in VASP 6.6.1, at Γ, in fixed periodic cells with one molecule and no spin. The learned potential PET-MAD, with D3(BJ), proposed paths from each bond's roomiest sides, chose the bonds that DFT repeats, and chose the optimiser's steps. r²SCAN+rVV10 converged every minimum and saddle on its own forces at 400 eV, and relaxed down both sides of each saddle. Vibrations, and the energies that an outcome or a doubt quotes, are also at those settings. The other energies are single points at those structures, at 600 eV and with harder PAW datasets for most non-metals, in r²SCAN+rVV10, r²SCAN, rev-vdW-DF2 and PBE0-D3(BJ), of which the last three may prefer other structures. The top and the products were also tried as a triplet and with opposed spins, in r²SCAN+rVV10.", "cells": "The film is modelled by 5 periodic cells, with no surface, which were chosen from 12 for a low energy and a wide gap. Each was built from chosen groups, with no dangling bond, by Wooten, Winer and Weaire's bond switching on our own rough springs, at a chosen 2.5 g/cm³, so its chemistry is assumed, and a deposited film has more defects. The learned potential PET-MAD-S 1.6 then relaxed each, with or without a brief anneal, and kept whichever of 40 or more local disturbances lowered it, and r²SCAN+rVV10 relaxed it to zero stress. Relaxing them left one twofold N, in the fourth. This record uses 5 of them, with their atoms relaxed again in VASP.", "atoms_in_a_cell": {"Si": 44, "N": 62, "H": 26}, "check_against_measurements": "These reactions missed our check against the literature, which is thin, and covers only H₂O and H₂ at Si–O, Ge–O, Si–Si and Si–N. With zero-point energies, r²SCAN+rVV10's lowest energies of reaction were 0.5 to 1.6 eV under four measured enthalpies, in silica, a sodium silicate and amorphous silicon, with one sign right. That mean error of 1.1 eV, or 530% of their size, misses both our first mark of 35% and the looser 0.3 eV that replaced it. Looking afterwards, we found each measured value between our lowest and typical ones, so these quickly made cells' most strained bonds are probably weaker than those that such measurements see. Only two of three measured orders were right, as H₂ came out harder to free from silicon than from its nitride. Two barriers met their mark of 25% on average, which says little: H₂'s release from silicon was 36% too high, and SiO₂'s typical barrier for H₂O matched a value that a model only extrapolates from the growth of cracks.", "known_errors": "In 14 such reactions of small molecules, all four functionals put the top too low against CCSD(T), by 0.16 to 0.23 eV on average (12 to 18%). So their agreement doesn't bound the error, and a rate may be 10³ to 10⁴ times too high at 25 °C, though tunnelling would raise the true one. Their energies of reaction were 0.03 to 0.05 eV off (4 to 8%). At 26 bonds in films, none of them a sulphide or selenide, our second DFT code agreed in r²SCAN+rVV10 to about 0.01 eV (1 to 2%). So did a 2×2×2 mesh, but for In₂O₃ and silicon's Si–Si, where it was 0.05 to 0.08 eV higher (3 to 13%). The search can miss the molecule's lowest pose near a bond, which leaves a barrier too low. The rest is by the learned potential. In a cell twice as wide, tops moved by 0.05 eV on average (3%) and products by 0.08 eV (13%), mostly down. The choice of random bonds leaves a typical value unsure by about 0.2 eV (11% of a top, and 27% of an energy of reaction), and a lowest value depends on these cells' few most strained bonds. In eight cases of silicon's compounds with no metal, a search with twice the effort moved no lowest or median top or energy of reaction by over 0.07 eV (7% of their mean size).", "definitions": "The molecule H–Y splits across one of the film's bonds M–X, to give M–Y and X–H. Here M is Si, X is H, and Y is the molecule's S. Energies over the free gas include the strain of making room in a cell of fixed volume, which a surface would spare, and which can outweigh the bonds' own energies in a dense film or for a large molecule. The molecule reacts alone, inside the film. A second molecule, a surface, a charge or a radical can lower the barrier greatly. Other reactions, as where H goes to an atom that isn't bonded to M, weren't searched, and may be easier or end lower. These products too may lie lower once they have moved further apart. The top is the path's highest saddle, and the barrier counts from the lowest minimum found before it, which is usually the intact molecule near the bond or bound to M. Its way through the film to that minimum isn't included, and may be the slower step. The potential also proposed other forms of the molecule and of the products near the path's two ends, and the ways between those and the path weren't followed. The energy of reaction is that of the products' lowest form found, with the molecule that leaves taken to the gas. Where the film relaxed lower once the gas was taken away, energies count from that. Rates are for one bond, by harmonic transition-state theory, with no tunnelling or back reaction. Only the molecule, M, X and X's own H vibrate, none more softly than 60 cm⁻¹. A prefactor goes with the barrier as given, and so holds the zero-point term. The rate at 1 bar is the rate once there times the chance that a molecule is there, in equilibrium with an ideal gas, and free energies have each gas at 1 bar. The film needn't last at these temperatures.", "search": "The cells have 40 such bonds. The potential searched 40 at random. At the random ones it found a saddle at 34, products that didn't last at 5 and other bonds reacting too or instead at 1. Those counts aren't DFT's.", "summary_eV": {"the lowest top over the free gas": {"r²SCAN+rVV10": 1.05, "r²SCAN": 1.43, "rev-vdW-DF2": 1.05, "PBE0-D3(BJ)": 0.95}, "the barrier at the bond with the lowest top": {"r²SCAN+rVV10": 1.85, "r²SCAN": 1.9, "rev-vdW-DF2": 1.85, "PBE0-D3(BJ)": 1.82}, "the lowest energy of reaction": {"r²SCAN+rVV10": -0.95, "r²SCAN": -0.69, "rev-vdW-DF2": -0.95, "PBE0-D3(BJ)": -0.98}, "a typical top over the free gas": {"r²SCAN+rVV10": 1.98, "r²SCAN": 2.4, "rev-vdW-DF2": 1.96, "PBE0-D3(BJ)": 1.77, "note": "It's over 3 bonds."}, "a typical barrier": {"r²SCAN+rVV10": 1.35, "r²SCAN": 1.36, "rev-vdW-DF2": 1.31, "PBE0-D3(BJ)": 1.42, "note": "It's over 3 bonds."}, "a typical energy of reaction": {"r²SCAN+rVV10": -0.05, "r²SCAN": 0.24, "rev-vdW-DF2": -0.02, "PBE0-D3(BJ)": -0.2, "note": "It's over 3 bonds."}}, "methods_agree_on": {"the sign of the lowest energy of reaction": true, "the sign of a typical energy of reaction": false, "the order of the bonds' tops": false, "the order of their energies of reaction": false}, "bonds": [{"cell": 2, "atoms_M_and_X": [31, 114], "chosen_for": "being typical", "outcome": "The path has one saddle.", "over_the_free_gas_and_the_bare_film_eV": {"before the top": {"r²SCAN+rVV10": 0.61, "r²SCAN": 1.03, "rev-vdW-DF2": 0.59, "PBE0-D3(BJ)": 0.37}, "top": {"r²SCAN+rVV10": 1.92, "r²SCAN": 2.34, "rev-vdW-DF2": 1.9, "PBE0-D3(BJ)": 1.76}, "products": {"r²SCAN+rVV10": -0.18, "r²SCAN": 0.11, "rev-vdW-DF2": -0.16, "PBE0-D3(BJ)": -0.29}}, "barrier_eV": {"r²SCAN+rVV10": 1.31, "r²SCAN": 1.31, "rev-vdW-DF2": 1.31, "PBE0-D3(BJ)": 1.39}, "r²SCAN+rVV10": {"zero-point_energies_to_add_eV": {"before the top": 0.12, "top": 0.02, "products": -0.1}, "top's_imaginary_wavenumber_with_the_rest_of_the_film_held_per_cm": 695, "bare_film": {"M's_neighbours_Å": "H 1.48, N 1.72, N 1.74, N 1.75", "X's_neighbours_Å": "Si 1.48", "distances_Å": {"M–X": 1.48}, "Bader_charges": {"M": 2.98, "X": -0.68}, "gap_at_Γ_eV": {"r²SCAN+rVV10": 4.42, "PBE0-D3(BJ)": 6.19}}, "before the top": {"distances_Å": {"M–X": 1.47, "M–Y": 2.64, "Y–H": 1.34, "X–H": 2.36}, "Bader_charges": {"M": 2.95, "X": -0.68, "Y": 0.08, "H": -0.01}, "Y's_neighbours_Å": "H 1.34, H 1.34", "gap_at_Γ_eV": {"r²SCAN+rVV10": 4.36, "PBE0-D3(BJ)": 6.09}}, "top": {"distances_Å": {"M–X": 1.7, "M–Y": 2.35, "Y–H": 1.79, "X–H": 0.92}, "Bader_charges": {"M": 3.0, "X": -0.38, "Y": -0.45, "H": 0.16}, "gap_at_Γ_eV": {"r²SCAN+rVV10": 4.24, "PBE0-D3(BJ)": 5.84}}, "products": {"distances_Å": {"M–Y": 2.09}, "Bader_charges": {"M": 2.99, "Y": -0.69}, "Y's_neighbours_Å": "H 1.35, Si 2.09", "gap_at_Γ_eV": {"r²SCAN+rVV10": 4.39, "PBE0-D3(BJ)": 6.1}}, "atoms_about_M_at_the_top_Å": "Si(M) 0.00 0.00 0.00; H(X) -1.45 -0.10 -0.88; N 0.94 1.33 -0.56; N 0.25 -1.38 1.06; H(H) -0.90 -0.63 -1.38; N -1.02 0.85 1.24; H 0.59 2.19 -0.12; S(Y) 0.71 -1.30 -1.83; H 0.83 -0.26 -2.67; Si 0.08 1.41 2.50; Si -2.66 0.23 1.24; Si 1.90 -1.96 1.17; Si -1.18 -2.34 1.40; N -2.74 -1.53 1.01; H -2.84 1.86 -0.38; N -3.38 1.03 -0.14; H -3.20 -0.46 -2.21; H -0.99 -1.83 -3.66; Si -4.25 0.21 -1.39; N -0.33 -1.95 -4.44", "rates": {"25 °C": {"log10_prefactor_per_s": 14.3, "log10_rate_once_there_per_s": -7.9, "log10_rate_at_1_bar_per_s": -28.4, "its_range_over_the_methods": [-35.5, -25.7], "free_energy_of_reaction_eV": -0.11}, "400 °C": {"log10_prefactor_per_s": 13.5, "log10_rate_once_there_per_s": 3.7, "log10_rate_at_1_bar_per_s": -10.0, "its_range_over_the_methods": [-13.2, -8.9], "free_energy_of_reaction_eV": 0.02}, "900 °C": {"log10_prefactor_per_s": 13.3, "log10_rate_once_there_per_s": 7.7, "log10_rate_at_1_bar_per_s": -3.6, "its_range_over_the_methods": [-5.4, -2.9], "free_energy_of_reaction_eV": 0.15}}}}, {"cell": 3, "atoms_M_and_X": [25, 108], "chosen_for": "being typical", "outcome": "The path has one saddle. The barrier counts from another minimum of the molecule's, which lies 0.12 eV under the path's start. M and X are still bonded at the path's end, so any barrier to their parting isn't included.", "over_the_free_gas_and_the_bare_film_eV": {"before the top": {"r²SCAN+rVV10": 0.33, "r²SCAN": 0.72, "rev-vdW-DF2": 0.41, "PBE0-D3(BJ)": 0.12}, "top": {"r²SCAN+rVV10": 1.98, "r²SCAN": 2.37, "rev-vdW-DF2": 2.02, "PBE0-D3(BJ)": 1.83}, "products": {"r²SCAN+rVV10": -0.13, "r²SCAN": 0.15, "rev-vdW-DF2": -0.06, "PBE0-D3(BJ)": -0.28}}, "barrier_eV": {"r²SCAN+rVV10": 1.65, "r²SCAN": 1.65, "rev-vdW-DF2": 1.61, "PBE0-D3(BJ)": 1.71}, "r²SCAN+rVV10": {"zero-point_energies_to_add_eV": {"before the top": 0.12, "top": 0.03, "products": -0.1}, "top's_imaginary_wavenumber_with_the_rest_of_the_film_held_per_cm": 770, "bare_film": {"M's_neighbours_Å": "H 1.47, N 1.75, N 1.76, N 1.77", "X's_neighbours_Å": "Si 1.47", "distances_Å": {"M–X": 1.47}, "Bader_charges": {"M": 2.98, "X": -0.67}, "gap_at_Γ_eV": {"r²SCAN+rVV10": 3.98, "PBE0-D3(BJ)": 5.71}}, "before the top": {"distances_Å": {"M–X": 1.45, "M–Y": 3.52, "Y–H": 1.35, "X–H": 2.63}, "Bader_charges": {"M": 2.97, "X": -0.67, "Y": 0.04, "H": -0.02}, "Y's_neighbours_Å": "H 1.35, H 1.35", "gap_at_Γ_eV": {"r²SCAN+rVV10": 4.04, "PBE0-D3(BJ)": 5.75}}, "top": {"distances_Å": {"M–X": 1.63, "M–Y": 2.63, "Y–H": 1.72, "X–H": 0.95}, "Bader_charges": {"M": 2.98, "X": -0.38, "Y": -0.42, "H": 0.12}, "other_bonds_changed": {"made": {"Si(M)–H(H)": 1}}, "gap_at_Γ_eV": {"r²SCAN+rVV10": 3.95, "PBE0-D3(BJ)": 5.67}}, "products": {"distances_Å": {"M–Y": 2.12}, "Bader_charges": {"M": 2.99, "Y": -0.68}, "Y's_neighbours_Å": "H 1.34, Si 2.12", "gap_at_Γ_eV": {"r²SCAN+rVV10": 4.04, "PBE0-D3(BJ)": 5.77}}, "atoms_about_M_at_the_top_Å": "Si(M) 0.00 0.00 0.00; H(X) 0.34 1.43 0.70; H(H) 0.91 1.47 -0.06; N 0.57 -1.52 -0.65; N -1.47 0.48 -0.83; N -0.24 -0.57 1.66; S(Y) 1.87 1.15 -1.46; Si -0.76 -2.51 -0.98; H 2.69 0.54 -0.60; N 2.40 -0.95 1.11; Si 1.31 -0.65 2.46; Si -1.64 -1.64 1.74; Si -1.71 -0.29 -2.35; N -1.71 2.86 0.34; H -0.06 1.14 -3.16; H 2.49 2.33 0.58; N 0.60 2.63 2.44; H 0.52 3.38 1.75; H 1.01 3.24 -1.82; N 2.99 2.54 1.44; Si 2.17 2.32 2.90; H 3.44 -0.69 -2.55; H 3.12 2.22 -3.42", "rates": {"25 °C": {"log10_prefactor_per_s": 14.2, "log10_rate_once_there_per_s": -13.6, "log10_rate_at_1_bar_per_s": -29.4, "its_range_over_the_methods": [-36.0, -26.8], "free_energy_of_reaction_eV": -0.06}, "400 °C": {"log10_prefactor_per_s": 13.6, "log10_rate_once_there_per_s": 1.2, "log10_rate_at_1_bar_per_s": -10.5, "its_range_over_the_methods": [-13.4, -9.3], "free_energy_of_reaction_eV": 0.06}, "900 °C": {"log10_prefactor_per_s": 13.4, "log10_rate_once_there_per_s": 6.3, "log10_rate_at_1_bar_per_s": -3.8, "its_range_over_the_methods": [-5.5, -3.2], "free_energy_of_reaction_eV": 0.18}}}}, {"cell": 3, "atoms_M_and_X": [29, 110], "chosen_for": "being typical", "outcome": "The path has one saddle. The molecule rests on another atom than M, and the barrier includes its move from there, where it may split more easily.", "over_the_free_gas_and_the_bare_film_eV": {"before the top": {"r²SCAN+rVV10": 0.94, "r²SCAN": 1.36, "rev-vdW-DF2": 0.94, "PBE0-D3(BJ)": 0.56}, "top": {"r²SCAN+rVV10": 2.03, "r²SCAN": 2.47, "rev-vdW-DF2": 1.96, "PBE0-D3(BJ)": 1.73}, "products": {"r²SCAN+rVV10": 0.16, "r²SCAN": 0.46, "rev-vdW-DF2": 0.16, "PBE0-D3(BJ)": -0.04}}, "barrier_eV": {"r²SCAN+rVV10": 1.09, "r²SCAN": 1.11, "rev-vdW-DF2": 1.02, "PBE0-D3(BJ)": 1.17}, "r²SCAN+rVV10": {"zero-point_energies_to_add_eV": {"before the top": 0.15, "top": 0.05, "products": -0.1}, "top's_imaginary_wavenumber_with_the_rest_of_the_film_held_per_cm": 458, "bare_film": {"M's_neighbours_Å": "H 1.46, H 1.48, N 1.75, N 1.77", "X's_neighbours_Å": "Si 1.48", "distances_Å": {"M–X": 1.48}, "Bader_charges": {"M": 2.86, "X": -0.66}, "gap_at_Γ_eV": {"r²SCAN+rVV10": 3.98, "PBE0-D3(BJ)": 5.71}}, "before the top": {"distances_Å": {"M–X": 1.48, "M–Y": 3.37, "Y–H": 1.36, "X–H": 2.29}, "Bader_charges": {"M": 2.88, "X": -0.67, "Y": -0.19, "H": 0.1}, "Y's_neighbours_Å": "H 1.35, H 1.36, Si 2.28", "other_bonds_changed": {"made": {"Si–S(Y)": 1}}, "gap_at_Γ_eV": {"r²SCAN+rVV10": 3.96, "PBE0-D3(BJ)": 5.66}}, "top": {"distances_Å": {"M–X": 1.8, "M–Y": 2.97, "Y–H": 1.97, "X–H": 0.84}, "Bader_charges": {"M": 2.88, "X": -0.24, "Y": -0.57, "H": 0.1}, "other_bonds_changed": {"made": {"Si–S(Y)": 1}}, "gap_at_Γ_eV": {"r²SCAN+rVV10": 3.61, "PBE0-D3(BJ)": 5.27}}, "products": {"distances_Å": {"M–Y": 2.12}, "Bader_charges": {"M": 2.87, "Y": -0.93}, "Y's_neighbours_Å": "H 1.39, Si 2.12", "gap_at_Γ_eV": {"r²SCAN+rVV10": 3.62, "PBE0-D3(BJ)": 5.27}}, "atoms_about_M_at_the_top_Å": "Si(M) 0.00 0.00 0.00; H 0.12 -1.41 0.19; N -1.33 0.38 -0.97; N 1.51 0.72 -0.34; H(X) -0.31 1.25 1.26; H(H) -0.56 0.55 1.67; Si 2.69 0.05 0.79; Si -2.79 -0.40 -0.35; N 1.80 -0.69 2.10; Si 1.43 2.34 -0.96; Si -1.09 1.61 -2.22; S(Y) -1.00 -1.14 2.56; N -3.39 0.58 0.94; H -1.96 -0.33 3.00; Si -2.23 -2.78 1.61; H 1.03 1.40 3.51; H -1.44 3.69 0.47; N 1.05 -3.21 3.28; N -3.71 -2.04 2.39; N -2.74 -1.94 4.86", "rates": {"25 °C": {"log10_prefactor_per_s": 14.3, "log10_rate_once_there_per_s": -4.2, "log10_rate_at_1_bar_per_s": -30.9, "its_range_over_the_methods": [-38.3, -25.8], "free_energy_of_reaction_eV": 0.25}, "400 °C": {"log10_prefactor_per_s": 13.8, "log10_rate_once_there_per_s": 5.6, "log10_rate_at_1_bar_per_s": -11.4, "its_range_over_the_methods": [-14.6, -9.1], "free_energy_of_reaction_eV": 0.43}, "900 °C": {"log10_prefactor_per_s": 13.7, "log10_rate_once_there_per_s": 9.0, "log10_rate_at_1_bar_per_s": -4.5, "its_range_over_the_methods": [-6.4, -3.2], "free_energy_of_reaction_eV": 0.61}}}}, {"cell": 4, "atoms_M_and_X": [13, 113], "chosen_for": "a low top", "outcome": "The path has one saddle. The barrier counts from another minimum of the molecule's, which lies 0.06 eV under the path's start. That minimum was found close by in another search, which may not be among these runs.", "over_the_free_gas_and_the_bare_film_eV": {"before the top": {"r²SCAN+rVV10": -0.8, "r²SCAN": -0.47, "rev-vdW-DF2": -0.8, "PBE0-D3(BJ)": -0.87}, "top": {"r²SCAN+rVV10": 1.32, "r²SCAN": 1.69, "rev-vdW-DF2": 1.3, "PBE0-D3(BJ)": 1.3}, "products": {"r²SCAN+rVV10": 0.09, "r²SCAN": 0.35, "rev-vdW-DF2": 0.06, "PBE0-D3(BJ)": 0.03}}, "barrier_eV": {"r²SCAN+rVV10": 2.12, "r²SCAN": 2.16, "rev-vdW-DF2": 2.09, "PBE0-D3(BJ)": 2.17}, "r²SCAN+rVV10": {"zero-point_energies_to_add_eV": {"before the top": 0.06, "top": -0.01, "products": -0.1}, "top's_imaginary_wavenumber_with_the_rest_of_the_film_held_per_cm": 790, "bare_film": {"M's_neighbours_Å": "H 1.47, N 1.72, N 1.75, N 1.85", "X's_neighbours_Å": "Si 1.47", "distances_Å": {"M–X": 1.47}, "Bader_charges": {"M": 2.96, "X": -0.66}, "gap_at_Γ_eV": {"r²SCAN+rVV10": 4.0, "PBE0-D3(BJ)": 5.73}}, "before the top": {"distances_Å": {"M–X": 1.47, "M–Y": 4.94, "Y–H": 1.36, "X–H": 3.71}, "Bader_charges": {"M": 2.96, "X": -0.66, "Y": -0.09, "H": 0.01}, "Y's_neighbours_Å": "H 1.35, H 1.36", "gap_at_Γ_eV": {"r²SCAN+rVV10": 4.16, "PBE0-D3(BJ)": 5.92}}, "top": {"distances_Å": {"M–X": 1.71, "M–Y": 2.43, "Y–H": 1.86, "X–H": 0.91}, "Bader_charges": {"M": 2.95, "X": -0.34, "Y": -0.51, "H": 0.14}, "other_bonds_changed": {"made": {"Si(M)–H(H)": 1}}, "gap_at_Γ_eV": {"r²SCAN+rVV10": 3.74, "PBE0-D3(BJ)": 5.41}}, "products": {"distances_Å": {"M–Y": 2.13}, "Bader_charges": {"M": 2.93, "Y": -0.64}, "Y's_neighbours_Å": "H 1.35, Si 2.13", "gap_at_Γ_eV": {"r²SCAN+rVV10": 3.9, "PBE0-D3(BJ)": 5.63}}, "atoms_about_M_at_the_top_Å": "Si(M) 0.00 0.00 0.00; N -0.60 1.16 1.10; H(X) -0.55 -1.58 0.32; N 1.18 0.28 -1.24; H(H) 0.14 -1.48 0.92; N -1.68 -0.13 -1.08; S(Y) 1.59 -0.64 1.73; N -0.34 2.43 -1.16; Si -0.35 2.81 0.49; Si -1.75 1.56 -1.74; Si 1.19 1.93 -1.85; Si -2.12 0.78 1.92; H 2.42 -1.47 1.06; H 1.13 -2.98 -0.06; N -2.20 -0.82 2.68; H -0.82 -3.58 -1.07; H 3.21 1.60 1.91; H -0.06 -2.98 2.91", "rates": {"25 °C": {"log10_prefactor_per_s": 13.1, "log10_rate_once_there_per_s": -22.8, "log10_rate_at_1_bar_per_s": -22.8, "its_range_over_the_methods": [-23.7, -22.3], "free_energy_of_reaction_eV": 0.17}, "400 °C": {"log10_prefactor_per_s": 12.5, "log10_rate_once_there_per_s": -3.4, "log10_rate_at_1_bar_per_s": -4.8, "its_range_over_the_methods": [-7.6, -4.6], "free_energy_of_reaction_eV": 0.31}, "900 °C": {"log10_prefactor_per_s": 12.4, "log10_rate_once_there_per_s": 3.2, "log10_rate_at_1_bar_per_s": -0.3, "its_range_over_the_methods": [-1.9, -0.2], "free_energy_of_reaction_eV": 0.45}}}}, {"cell": 4, "atoms_M_and_X": [25, 108], "chosen_for": "a low top", "outcome": "The path has one saddle. The barrier counts from another minimum of the molecule's, which lies 0.07 eV under the path's start.", "over_the_free_gas_and_the_bare_film_eV": {"before the top": {"r²SCAN+rVV10": -0.8, "r²SCAN": -0.47, "rev-vdW-DF2": -0.8, "PBE0-D3(BJ)": -0.87}, "top": {"r²SCAN+rVV10": 1.05, "r²SCAN": 1.43, "rev-vdW-DF2": 1.05, "PBE0-D3(BJ)": 0.95}, "products": {"r²SCAN+rVV10": -0.55, "r²SCAN": -0.28, "rev-vdW-DF2": -0.5, "PBE0-D3(BJ)": -0.66}}, "barrier_eV": {"r²SCAN+rVV10": 1.85, "r²SCAN": 1.9, "rev-vdW-DF2": 1.85, "PBE0-D3(BJ)": 1.82}, "r²SCAN+rVV10": {"zero-point_energies_to_add_eV": {"before the top": 0.06, "top": 0.02, "products": -0.1}, "top's_imaginary_wavenumber_with_the_rest_of_the_film_held_per_cm": 392, "bare_film": {"M's_neighbours_Å": "H 1.48, N 1.69, N 1.72, N 1.78", "X's_neighbours_Å": "Si 1.48", "distances_Å": {"M–X": 1.48}, "Bader_charges": {"M": 3.0, "X": -0.68}, "gap_at_Γ_eV": {"r²SCAN+rVV10": 4.0, "PBE0-D3(BJ)": 5.73}}, "before the top": {"distances_Å": {"M–X": 1.48, "M–Y": 5.0, "Y–H": 1.36, "X–H": 4.11}, "Bader_charges": {"M": 2.99, "X": -0.68, "Y": -0.09, "H": 0.01}, "Y's_neighbours_Å": "H 1.35, H 1.36", "gap_at_Γ_eV": {"r²SCAN+rVV10": 4.16, "PBE0-D3(BJ)": 5.92}}, "top": {"distances_Å": {"M–X": 1.82, "M–Y": 2.89, "Y–H": 2.02, "X–H": 0.82}, "Bader_charges": {"M": 2.98, "X": -0.2, "Y": -0.57, "H": 0.05}, "other_bonds_changed": {"made": {"Si–N": 1}}, "gap_at_Γ_eV": {"r²SCAN+rVV10": 3.81, "PBE0-D3(BJ)": 5.35}}, "products": {"distances_Å": {"M–Y": 2.17}, "Bader_charges": {"M": 2.99, "Y": -0.77}, "Y's_neighbours_Å": "H 1.36, Si 2.17", "other_bonds_changed": {"made": {"Si–N": 1}}, "gap_at_Γ_eV": {"r²SCAN+rVV10": 4.07, "PBE0-D3(BJ)": 5.8}}, "atoms_about_M_at_the_top_Å": "Si(M) 0.00 0.00 0.00; N 0.03 0.53 -1.58; N 1.25 0.97 0.64; N 0.00 -1.71 0.38; H(X) -0.78 0.25 1.62; H(H) -1.37 0.50 1.10; H -0.69 0.04 -2.11; S(Y) -2.83 0.51 -0.28; Si 1.80 0.61 2.21; H -2.46 1.70 -0.77; N 1.35 -0.96 2.80; N -0.71 2.79 2.07; N -1.25 -1.38 3.13; H -0.55 -2.11 3.22; H -3.65 0.27 2.26; Si -0.19 2.36 3.64; Si -1.29 -0.26 4.45; H -4.08 -0.22 -2.27; N -1.54 1.41 4.19; H -5.36 -0.07 0.00", "rates": {"25 °C": {"log10_prefactor_per_s": 12.4, "log10_rate_once_there_per_s": -18.8, "log10_rate_at_1_bar_per_s": -18.8, "its_range_over_the_methods": [-20.0, -18.4], "free_energy_of_reaction_eV": -0.46}, "400 °C": {"log10_prefactor_per_s": 12.1, "log10_rate_once_there_per_s": -1.7, "log10_rate_at_1_bar_per_s": -3.1, "its_range_over_the_methods": [-6.0, -2.5], "free_energy_of_reaction_eV": -0.31}, "900 °C": {"log10_prefactor_per_s": 12.1, "log10_rate_once_there_per_s": 4.1, "log10_rate_at_1_bar_per_s": 0.6, "its_range_over_the_methods": [-1.0, 1.0], "free_energy_of_reaction_eV": -0.15}}}}, {"cell": 4, "atoms_M_and_X": [33, 109], "chosen_for": "a low top", "no_result": "r²SCAN+rVV10 gave no result here. The search hadn't ended after 240 DFT calculations."}, {"cell": 5, "atoms_M_and_X": [16, 110], "chosen_for": "low products", "outcome": "The path has one saddle. The barrier counts from another minimum of the molecule's, which lies 0.13 eV under the path's start.", "over_the_free_gas_and_the_bare_film_eV": {"before the top": {"r²SCAN+rVV10": -0.69, "r²SCAN": -0.35, "rev-vdW-DF2": -0.7, "PBE0-D3(BJ)": -0.75}, "top": {"r²SCAN+rVV10": 1.31, "r²SCAN": 1.67, "rev-vdW-DF2": 1.25, "PBE0-D3(BJ)": 1.27}, "products": {"r²SCAN+rVV10": -0.95, "r²SCAN": -0.69, "rev-vdW-DF2": -0.95, "PBE0-D3(BJ)": -0.98}}, "barrier_eV": {"r²SCAN+rVV10": 2.0, "r²SCAN": 2.03, "rev-vdW-DF2": 1.95, "PBE0-D3(BJ)": 2.02}, "r²SCAN+rVV10": {"zero-point_energies_to_add_eV": {"before the top": 0.05, "top": -0.03, "products": -0.11}, "top's_imaginary_wavenumber_with_the_rest_of_the_film_held_per_cm": 915, "bare_film": {"M's_neighbours_Å": "H 1.48, N 1.78, N 1.81, N 1.82", "X's_neighbours_Å": "Si 1.48", "distances_Å": {"M–X": 1.48}, "Bader_charges": {"M": 2.96, "X": -0.66}, "gap_at_Γ_eV": {"r²SCAN+rVV10": 3.54, "PBE0-D3(BJ)": 5.2}}, "before the top": {"distances_Å": {"M–X": 1.48, "M–Y": 4.34, "Y–H": 1.35, "X–H": 3.9}, "Bader_charges": {"M": 2.95, "X": -0.67, "Y": 0.02, "H": -0.01}, "Y's_neighbours_Å": "H 1.35, H 1.35", "gap_at_Γ_eV": {"r²SCAN+rVV10": 3.52, "PBE0-D3(BJ)": 5.19}}, "top": {"distances_Å": {"M–X": 1.68, "M–Y": 2.42, "Y–H": 1.49, "X–H": 1.23}, "Bader_charges": {"M": 2.91, "X": -0.58, "Y": -0.33, "H": 0.22}, "gap_at_Γ_eV": {"r²SCAN+rVV10": 3.22, "PBE0-D3(BJ)": 4.89}}, "products": {"distances_Å": {"M–Y": 2.15}, "Bader_charges": {"M": 2.96, "Y": -0.69}, "Y's_neighbours_Å": "H 1.35, Si 2.15", "gap_at_Γ_eV": {"r²SCAN+rVV10": 3.49, "PBE0-D3(BJ)": 5.16}}, "atoms_about_M_at_the_top_Å": "Si(M) 0.00 0.00 0.00; H(X) 1.10 1.00 0.77; N -0.06 -0.83 1.61; N -0.76 1.54 -0.61; N -0.80 -1.35 -1.00; H(H) 1.96 0.59 0.00; H -0.41 -0.19 2.32; S(Y) 2.10 -0.36 -1.14; H 2.37 -1.40 -0.32; H 1.56 2.72 0.79; Si -0.54 3.28 -0.03; H 1.48 -0.16 3.39; N 1.10 3.55 0.41; H 4.51 1.19 0.40; N 4.30 2.17 0.58; H 4.84 0.41 -1.56", "rates": {"25 °C": {"log10_prefactor_per_s": 13.3, "log10_rate_once_there_per_s": -20.5, "log10_rate_at_1_bar_per_s": -20.5, "its_range_over_the_methods": [-22.6, -19.7], "free_energy_of_reaction_eV": -0.89}, "400 °C": {"log10_prefactor_per_s": 12.4, "log10_rate_once_there_per_s": -2.5, "log10_rate_at_1_bar_per_s": -4.3, "its_range_over_the_methods": [-7.0, -3.8], "free_energy_of_reaction_eV": -0.77}, "900 °C": {"log10_prefactor_per_s": 12.2, "log10_rate_once_there_per_s": 3.6, "log10_rate_at_1_bar_per_s": 0.1, "its_range_over_the_methods": [-1.4, 0.4], "free_energy_of_reaction_eV": -0.67}}}}], "run_times": ["r²SCAN+rVV10 relaxation of the film alone, in VASP, 5 runs (132 atoms): 137 to 334 s each on 16 vCPUs (AMD EPYC, Intel Xeon).", "a search for the reaction's paths with the learned potential PET-MAD and D3(BJ), 5 runs (135 atoms): 3,142 to 5,201 s each on 8 vCPUs (AMD EPYC, Intel Xeon).", "r²SCAN+rVV10 search for the saddle and its two sides, in VASP, with the learned potential PET-MAD choosing the steps, 7 runs (135 atoms): 1,441 to 16,390 s each on 16 vCPUs (AMD EPYC).", "r²SCAN+rVV10 relaxation of the products, in VASP, with the learned potential PET-MAD choosing the steps, 13 runs (133 atoms): 120 to 395 s each on 16 vCPUs (AMD EPYC, Intel Xeon).", "single points in r²SCAN+rVV10, then rev-vdW-DF2, then r²SCAN, then PBE0-D3(BJ), in VASP, 23 runs (2 to 135 atoms): 162 to 1,578 s each on 16 vCPUs (AMD EPYC, Intel Xeon).", "r²SCAN+rVV10 vibrations of the reacting atoms, by finite differences, in VASP, 24 runs (132 to 135 atoms): 533 to 1,848 s each on 16 vCPUs (AMD EPYC, Intel Xeon).", "r²SCAN+rVV10 single points with no spin, opposed spins and as a triplet, in VASP, 12 runs (133 to 135 atoms): 482 to 980 s each on 16 vCPUs (AMD EPYC, Intel Xeon).", "r²SCAN+rVV10 relaxation of the film once the gas is taken out, in VASP, with the learned potential PET-MAD choosing the steps, 6 runs (132 atoms): 217 to 497 s each on 16 vCPUs (AMD EPYC, Intel Xeon).", "r²SCAN+rVV10 relaxation and vibrations of the free gas, in VASP, 2 runs (2 to 3 atoms): 198 to 383 s each on 16 vCPUs (AMD EPYC)."]}